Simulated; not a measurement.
{"formula": "Nd2CuO4", "space_group": "Cmce", "property": "relaxed structure and formation energy", "method": {"name": "r²SCAN", "program": "our DFT code", "known_error": "On compounds of trivalent lanthanides with 4f in the core in our tests, it missed measured volumes by 1.5% and five formation enthalpies by 0.1 eV per atom on average. Its competing phases and elements may have used one too. Put on one zero, their energies agreed within 0.13 meV per atom in nine of ten, but about one magnetic run in fifty ended in another state."}, "notes": ["A learned potential took the relaxation's first steps, and DFT finished it. No distortion of lower symmetry was looked for, except any that an order of spins or orbitals brings, so the crystal may be unstable against one.", "The hull is built from a list of measured and predicted phases of these elements, in the same method. Most of those were relaxed by a learned potential and then loosely by DFT, which in a few left the potential's cell as it was.", "A label such as O1 counts that element's sites, in the structure's order.", "The formation energy is relative to double hcp Nd, fcc Cu and O₂ molecules.", "A real form can lie above another if it is made at high pressure or temperature. DFT can also misrank two forms, as r²SCAN puts rutile above anatase, and hcp Co above bcc.", "Nd is calculated as trivalent, with its 4f electrons held in the core, so their moment and levels are left out. Its PAW file is pslibrary's, regenerated with an added f projector that was set by agreement with VASP.", "Holding 4f in the core leaves false steps in formation energy from one lanthanide to the next. In our tests against measurement, and relative to La₂O₃, the sesquioxides in plain r²SCAN are bound too weakly by 0.4 eV for each Pr, 0.25 for Nd and 0.1 for Sm, and too strongly by up to 0.1 for Tb to Er and 0.2 for Tm. Gd's and Lu's, with 4f in the valence, are 0.15 and 0.2 too weak on that scale. The steps are smaller in alloys. The energy above the hull mostly cancels these steps. A frozen 4f shell overstates the lanthanides' contraction. In our r²SCAN tests against measured cells, insulators' volumes were typically 2% too large with Pr or Nd and 1 to 2% too small with Dy to Tm, against 0.5% too large with Y, La or Lu.", "r²SCAN can choose the wrong magnetic order, or give one to a crystal that really has none."], "caution": "Some of these results are doubtful; see the notes after them.", "values": {"formation_energy_eV_per_atom": -2.778, "energy_above_hull_meV_per_atom": 48, "band_gap_eV": 0.92, "gap_is_direct": false, "least_direct_gap_eV": 1.0, "density_g_per_cm3": 7.54, "volume_Å3_per_atom": 13.09, "magnetic_order_without_4f_moments": "antiferromagnetic", "kind_of_order_is_decided_in_this_method": true, "net_moment_without_4f_moments_μB_per_formula_unit": 0.0, "dimensions_of_bonding": 3, "is_polar": false, "nearest_neighbours_Å": {"Cu–O": 1.9, "Nd–O": 2.3}, "neighbours": {"Nd": "9 O (8 at 2.30 to 2.69 and 1 at 3.22 Å) and 3 Cu (2 at 3.16 and 1 at 3.19 Å)", "Cu": "6 O (4 at 1.90 and 2 at 2.40 Å) [CuO₆ octahedron, uneven bonds, angles 87 to 93°]", "O1": "2 Cu at 1.90 Å (169° apart) and 4 Nd (2 at 2.52 and 2 at 2.68 Å)", "O2": "5 Nd (2 at 2.30 to 2.38, 2 at 2.69 and 1 at 3.22 Å) and 1 Cu at 2.40 Å"}, "shortest_distances_of_other_pairs_Å": {"Nd–Nd": 3.55, "Cu–Cu": 3.78}, "lowest_mixture_of_other_formulas": [{"formula": "Nd4CuO7", "space_group": "C2/m", "share_of_atoms": 0.762, "formation_energy_eV_per_atom": -3.148, "structure_is_from": "Alexandria"}, {"formula": "NdCu2O4", "space_group": "C2/c", "share_of_atoms": 0.222, "formation_energy_eV_per_atom": -1.846, "structure_is_from": "the Materials Project"}, {"formula": "Cu", "share_of_atoms": 0.016}], "energy_above_that_mixture_meV_per_atom": 31}, "measured": ["Measured on Nd2CuO4 (tetragonal, I4/mmm): density 7.3 g/cm³.", "Measured on Nd2CuO4 (I4/mmm): volume 13.45 Å³/atom (20 K, diffraction).", "Measured on Nd2CuO4 (I4/mmm): volume 13.53 Å³/atom (diffraction)."], "structure": {"cell": {"a": 5.225, "b": 12.812, "c": 5.473}, "sites": [["Nd", "8f", 0, 0.1385, 0.4849], ["Cu", "4a", 0, 0, 0], ["O", "8e", 0.25, 0.4856, 0.25], ["O", "8f", 0, 0.1854, 0.0636]], "relaxed_in": "r²SCAN", "before_relaxation": {"source": "a calculated one from the Materials Project", "space_group": "Cmce", "cell": {"a": 5.249, "b": 12.795, "c": 5.597}, "sites": [["Nd", "8f", 0, 0.1388, 0.4816], ["Cu", "4a", 0, 0, 0], ["O", "8e", 0.25, 0.483, 0.25], ["O", "8f", 0, 0.1868, 0.0743]]}}, "notes_on_the_results": {"notes": ["Through its 9 O, Nd shares faces with 5 Nd and 4 Cu, edges with 4 Nd, and corners with 8 Nd and 1 Cu. Through its 6 O, Cu shares faces with 8 Nd, and corners with 2 Nd and 4 Cu (Cu–O–Cu 169°).", "The crystal lies 48 meV per atom above another structure of this formula, a measured one (COD 2101454) in space group I4/mmm. That structure has a formation energy of −2.826 eV per atom and 13.7 Å³ per atom, and is listed with 7 atoms in its primitive cell. On its own mesh of k-points, that structure's gap is 0.4 eV in r²SCAN (a full calculation may find another magnetic order, and a gap that differs by about 1 eV).", "The relaxed crystal is itself among the listed phases, one from the Materials Project, and the Materials Project or the COD lists a sample in its space group.", "The band gap is indirect, from the zone-boundary point k = (0, 0, 0.5) to a point near k = (0.5, 0, 0.5). The least direct gap lies at the zone-boundary point k = (0.5, 0.5, 0.5). Here k is in the reciprocal axes of the conventional cell.", "Without a U, the gap in r²SCAN of a compound with moments on an open d shell can be several times too narrow."]}, "run_times": {"relaxation_and_ground_state": ["The learned potential PET-OMat, first guess at the structure, which DFT may not use (14 atoms): 10 s on 4 vCPUs (Intel Xeon).", "Our DFT code, r²SCAN single point, 6 runs (14 atoms): from 11 s (48 k-points, spin-polarised) to 22 s (192 k-points, spin-polarised, light settings) on 4 vCPUs (AMD EPYC), summing to 97 s.", "Our DFT code, r²SCAN single point, 12 runs (spin-polarised): from 10 s (14 atoms, 160 k-points, light settings) to 37 s (28 atoms, 96 k-points, light settings) on 16 vCPUs (AMD EPYC), summing to 4.8 min.", "Our DFT code, r²SCAN relaxation, 8 runs (14 atoms, spin-polarised): from 21 s (200 k-points, 7 steps) to 61 s (480 k-points, 6 steps) on 16 vCPUs (AMD EPYC), summing to 4.4 min.", "Our DFT code, r²SCAN single point with band energies, 2 runs (14 atoms, 200 k-points, spin-polarised): 15 s (bands at 47 k-points) and 30 s (bands at 193 k-points) on 16 vCPUs (AMD EPYC).", "Together these used 2.8 vCPU-hours."]}}